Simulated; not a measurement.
{"formula": "Gd", "space_group": "P6_3/mmc", "property": "relaxed structure and ground state", "method": {"name": "HSEsol", "program": "dft", "in_general": "The crystal is relaxed with density functional theory in a plane-wave PAW code, using HSEsol, a hybrid of PBEsol with a quarter of exact exchange at short range, with spin. DFT starts from a learned potential's guess (PET-MAD or PET-OMat) where that lies near the starting structure, and from the starting structure too where the guess goes far. A few collinear magnetic orders are tried wherever a moment survives, and the relaxation keeps the starting symmetry unless such an order lowers it. All this is at 0 K, for perfectly ordered crystals, without zero-point energy, spin–orbit coupling, a Hubbard U or long-range dispersion forces. Here r²SCAN relaxes each crystal first and searches its magnetic orders. HSEsol then relaxes it again on a coarser k-mesh, and its energy is corrected to the usual mesh by the change that r²SCAN shows between the two. In HSE06, where we tested it, that leaves an error of about 2 meV per atom in an insulator, and up to 20 in a metal. Where both functionals give a crystal no moments and a gap of over 0.15 eV, and r²SCAN shows that the coarser mesh displaces its structure, that is corrected in the same way.", "caveats": ["HSEsol keeps HSE06's screening length, which HSE06's authors chose partly by its agreement with 13 solids' measured band gaps."]}, "notes": ["HSEsol began from r²SCAN's result, and ran on a coarser k-mesh. Its energy is corrected to the usual mesh by the change that r²SCAN shows between the two, which in a metal leaves it uncertain by 5 to 20 meV per atom."], "structure": {"cell": {"a": 3.624, "c": 5.852}, "sites": [["Gd", "2c", "1/3", "2/3", 0.25]], "relaxed_in": "HSEsol", "starting_structure": "a measured one from the Crystallography Open Database", "before_relaxation": {"space_group": "P6_3/mmc", "cell": {"a": 3.636, "c": 5.783}, "sites": [["Gd", "2c", "1/3", "2/3", 0.25]]}}, "values": {"volume_Å3_per_atom": 33.27, "density_g_per_cm3": 7.85, "formation_energy_eV_per_atom": -0.005, "band_gap_eV": 0.0, "magnetic_order": "ferromagnetic", "net_spin_moment_μB_per_formula_unit": 7.88, "largest_atomic_spin_moment_μB": 7.54}, "measured": ["Measured at an unlisted temperature: a = 3.636 Å and c = 5.783 Å (Spedding et al., Acta Crystallographica, 1956; COD 9010991). The relaxed volume is 0.5% larger."], "notes_on_the_results": {"notes": ["Relaxed Gd: space group P6_3/mmc, 2 atoms in the primitive cell, 33.27 Å³ per atom, 7.85 g/cm³", "Neighbours: Gd has 12 Gd (6 at 3.60 and 6 at 3.62 Å) [anticuboctahedron].", "Formation energy: −0.005 eV per atom, from ferromagnetic hcp Gd (space group P6_3/mmc).", "Magnetism: ferromagnetic, with a net moment of 7.88 μB per formula unit (μ₀M = 2.761 T). The moments within atomic spheres, whose radii are about 0.4 of each atom's shortest bond and so grow with it, are Gd 7.54 μB. r²SCAN searched the magnetic orders from seven collinear starts, and its best with opposed spins was then relaxed in HSEsol too. In HSEsol that lies 22 meV per Gd above parallel spins, give or take 20 on these k-meshes. In r²SCAN itself, the best order with opposed spins lies 6.0 meV per Gd above parallel spins.", "r²SCAN had relaxed the crystal to 33.88 Å³ per atom.", "Band gap (HSEsol): none, so it is a metal."]}, "run_times": {"this_calculation": ["r²SCAN single point, 10 runs (spin-polarised): from 8 s (2 atoms, 196 k-points) to 88 s (4 atoms, 504 k-points, light settings) on 4 vCPUs, summing to 4.7 min.", "r²SCAN single point, 3 runs (spin-polarised): from 14 s (4 atoms, 576 k-points, light settings) to 36 s (4 atoms, 1,800 k-points) on 16 vCPUs (Intel Xeon), summing to 70 s.", "r²SCAN relaxation (2 atoms, 1,764 k-points, spin-polarised, 4 steps): 42 s on 4 vCPUs (Intel Xeon).", "r²SCAN relaxation, 4 runs (spin-polarised): from 19 s (2 atoms, 3,888 k-points, 3 steps) to 71 s (4 atoms, 1,944 k-points, 6 steps) on 16 vCPUs (Intel Xeon), summing to 2.4 min.", "HSEsol single point, 4 runs (spin-polarised): from 67 s (2 atoms, 968 k-points) to 7.7 min (4 atoms, 484 k-points) on 16 vCPUs, summing to 15 min.", "PBEsol+U single point, 4 runs (spin-polarised): from 3 s (2 atoms, 48 k-points) to 8 s (4 atoms, 36 k-points) on 4 vCPUs (Intel Xeon), summing to 19 s.", "PBEsol+U search for the lowest filling of the orbitals, 2 runs (spin-polarised, light settings): 3 s (2 atoms, 48 k-points) and 21 s (4 atoms, 36 k-points) on 4 vCPUs (Intel Xeon).", "HSEsol relaxation, 2 runs (spin-polarised, 3 steps): 7.5 min (2 atoms, 968 k-points) and 10 min (4 atoms, 484 k-points) on 16 vCPUs (Intel Xeon).", "Together these used 10 vCPU-hours."]}}